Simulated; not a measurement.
{"formula": "Bi2Se3", "space_group": "P-3m1", "property": "dielectric response", "method": {"name": "r²SCAN perturbation theory for the field, and r²SCAN+rVV10 finite displacements for the vibrations, at 0 K", "program": "dft", "known_error": "In our tests of r²SCAN on salts of Pb or Bi, without spin–orbit coupling, the static permittivity was typically 17% from the measured one and up to 68% (12 crystals), and the electronic permittivity was typically 26% too low where it was over 10 (6 crystals)."}, "notes": ["The indices and the reflectance, at normal incidence, hold well below the gap and above the vibrations, and the polarisability is by Clausius and Mossotti's relation. A single permittivity is a mean over directions, and the single index and the reflectance follow from the mean electronic permittivity. The principal indices are listed lowest first, and the birefringence is their spread.", "Tensors have x along a and y in the plane of a and b, and a Born tensor is that of the atom at its site's listed position, with a row for each direction of the field. An element's sites are numbered in the structure's order.", "The listed frequencies are harmonic, at Γ and transverse, with each degenerate set given once. Stability away from Γ wasn't calculated.", "The remaining notes are on the crystal's structure and ground state.", "The ground state's two gaps alone don't show whether spin–orbit coupling has inverted the bands.", "Without spin–orbit coupling, the gap in r²SCAN+rVV10 of a compound of Pb, Bi or Po can be far wider than the real one, as it is in PbTe and Bi₂Te₃.", "With spin–orbit coupling a gap in r²SCAN+rVV10 is usually too narrow, unless the bands are inverted, so it needn't be nearer the real one than the gap without."], "caution": "Some of these results are doubtful; see the notes after them.", "structure": {"cell": {"a": 4.137, "c": 9.974}, "sites": [["Bi", "2d", "1/3", "2/3", 0.1941], ["Se", "1a", 0, 0, 0], ["Se", "2d", "1/3", "2/3", 0.65]], "relaxed_in": "r²SCAN+rVV10", "starting_structure": "a calculated one from the Alexandria database"}, "values": {"static_permittivity": 49.4, "electronic_permittivity": 13.9, "ionic_permittivity": 35.5, "refractive_index": 3.73, "principal_refractive_indices": [3.044, 4.033, 4.033], "birefringence": 0.989, "reflectance_below_the_gap": 0.333, "electronic_polarisability_Å3_per_formula_unit": 28.6, "static_permittivity_tensor": [[68.5, 0, 0], [0, 68.5, 0], [0, 0, 11.3]], "electronic_permittivity_tensor": [[16.3, 0, 0], [0, 16.3, 0], [0, 0, 9.26]], "born_charges_e": [{"site": "Bi", "mean": 4.91, "tensor": [[6.27, 0, 0], [0, 6.27, 0], [0, 0, 2.2]]}, {"site": "Se1", "mean": -3.94, "tensor": [[-4.56, 0, 0], [0, -4.56, 0], [0, 0, -2.72]]}, {"site": "Se2", "mean": -2.94, "tensor": [[-3.99, 0, 0], [0, -3.99, 0], [0, 0, -0.84]]}], "infrared_active_frequencies_cm-1": [80, 136, 153, 172], "permittivity_that_each_adds": [34.2, 0.63, 0.45, 0.24], "other_optical_frequencies_cm-1": [41, 75, 132, 184], "highest_polar_longitudinal_frequency_cm-1": 182}, "measured": ["Measured on Bi2Se3 (R-3m): electronic permittivity 29 (in the basal plane, 298 K, from oscillator fit, free-carrier term separated, infrared reflectance).", "Measured on Bi2Se3 (R-3m): electronic permittivity 29 (in the basal plane, 298 K, free-carrier (Drude) part separated, infrared reflectance oscillator fit).", "Measured on Bi2Se3 (rhombohedral tetradymite, R-3m): highest zone-centre phonon 178.2 cm⁻¹ (single crystal, 10 K, Raman scattering).", "Measured on Bi2Se3 (rhombohedral, R-3m): highest zone-centre phonon 174 cm⁻¹ (Raman spectroscopy).", "Measured on Bi2Se3 (R-3m): highest zone-centre phonon 177.7 cm⁻¹ (4 K, Raman scattering).", "Measured on Bi2Se3 (rhombohedral tetradymite, R-3m): static permittivity 113 (in the basal plane).", "Measured on Bi2Se3 (R-3m): static permittivity 113 (in the basal plane).", "Measured on Bi2Se3 (Sb2Te3 type): static permittivity 100 (single crystal, in the basal plane, 298 K, from two-oscillator fit, far-infrared reflectivity)."], "ground_state": {"method": "r²SCAN+rVV10", "program": "dft", "energy_above_hull_meV_per_atom": 0, "magnetic_order": "none"}, "notes_on_the_results": {"notes": ["The least direct gap is only 0.73 eV in r²SCAN+rVV10, whose gaps are usually too narrow, and spin–orbit coupling is left out, so the electronic permittivity and the figures that follow from it may be far off.", "Of the 35.5 that the ions add to the mean permittivity, 34.2 comes from the vibration at 80 cm⁻¹ (kinetic energy 67% Se and 33% Bi). The polar vibrations' mean frequency, weighted by what each adds and taken over inverse squares, is 81 cm⁻¹.", "The lowest optical vibration's kinetic energy is 83% Bi and 17% Se, and the highest one's 69% Se and 31% Bi.", "Spin–orbit coupling more than halves the gap in r²SCAN+rVV10, so these values, which leave it out, may be far off.", "The structure's symmetry forbids piezoelectricity.", "The remaining notes are on the crystal's structure and ground state.", "The crystal's relaxation began in space group C2/m with 5 atoms in the primitive cell, and ended within 0.03 Å of the higher symmetry of space group P-3m1."]}, "run_times": {"this_property": ["r²SCAN+rVV10 finite-difference Γ-point phonons with their ground state (5 atoms, 243 k-points): 2.9 min on 16 vCPUs (AMD EPYC).", "r²SCAN DFPT permittivity and Born charges with their ground state (5 atoms, 243 k-points, 1,176-point k-mesh for the field's response in a reduced basis, 3,200-point k-mesh for the sum of the electric susceptibility): 3.1 min on 16 vCPUs (AMD EPYC).", "Together these used 97 vCPU-minutes."]}}